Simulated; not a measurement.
{"formula": "V0.5Cr1.5WO6", "space_group": "P4_2/mnm", "property": "random alloy", "of": {"alloy": "(V1-xCrx)2WO6", "x": 0.75}, "method": {"name": "r²SCAN+U (U = 1 eV on Cr, 1 eV on V and 3 eV on W) on a special quasirandom cell of 72 atoms, at 0 K and without the entropy of mixing; the gap is HSE06's without spin–orbit coupling, from that cell's highest filled level to its lowest empty one", "program": "The DFT code, and icet 4.0 for the arrangement", "known_error": "In our tests on 44 magnetic insulators of 3d metals, HSE06 missed the measured gap, mostly an edge of absorption, by 0.7 eV on average, and was usually too wide."}, "notes": ["The gap is that of one small arrangement, whose outermost levels may lie on a few atoms, so it can differ in a larger cell.", "In our tests two codes' mixing energies differed by up to 1.3 meV per atom, which here would be 0.03 eV in the interaction parameter.", "r²SCAN+U can choose the wrong magnetic order for an end member, or give one to a crystal that really has none.", "The cell holds only 4 V atoms, so it is a rough stand-in for a random alloy.", "The distances are means over each shared site's 6 nearest atoms.", "The formation energy is relative to Cr's fitted energy, V's fitted energy, W's fitted energy and O₂'s fitted energy."], "values": {"band_gap_eV": 2.2, "mixing_energy_meV_per_atom": -0.3, "interaction_parameter_eV_per_shared_site": -0.006, "formation_energy_eV_per_atom": -2.342, "net_spin_moment_μB_per_atom": 0.0, "mean_sizes_of_spin_moments_in_atomic_spheres_μB": {"Cr": 2.41, "V": 1.49}, "density_g_per_cm3": 6.76, "volume_Å3_per_atom": 10.46, "volume_above_vegards_law_percent": 0.0, "mean_nearest_neighbour_distances_Å": {"V–O": 2.0, "Cr–O": 1.98}}, "structure": {"cell": {"a": 4.596, "c": 8.911}, "sites": [[{"V": 0.25, "Cr": 0.75}, "4e", 0, 0, 0.3349], ["W", "2a", 0, 0, 0], ["O", "4f", 0.2972, 0.2972, 0], ["O", "8j", 0.3042, 0.3042, 0.3398]], "relaxed_in": "r²SCAN+U", "starting_structure": "one between the relaxed V2WO6 and Cr2WO6, both begun in the structure of V2WO6, which is a measured one from the Crystallography Open Database"}, "ground_state": {"method": "r²SCAN+U", "program": "dft", "energy_above_hull_meV_per_atom": 0}, "notes_on_the_results": {"notes": ["The cell's spins were started in the antiferromagnetic order that was found for Cr2WO6, with its ions' orbitals filled as in the end members. No other start was tried, so a lower state may exist, and a real alloy's spins may be disordered. The mixing energy is taken from each end member's own lowest state, which for V2WO6 is antiferromagnetic.", "The search for the arrangement kept half of the Cr atoms on the sites of each direction of spin, as a random alloy has them on average.", "The structure is the supercell's average, in V2WO6's symmetry, and the atoms lie up to 0.04 Å from its sites. A learned potential took the relaxation's first steps, and DFT finished it."]}, "run_times": {"this_property": ["r²SCAN+U single point, 14 runs (18 atoms): from 9 s (100 k-points, light settings) to 32 s (100 k-points, spin-polarised, light settings) on 4 vCPUs (AMD EPYC), summing to 4.0 min.", "r²SCAN+U single point, 11 runs (spin-polarised): from 12 s (18 atoms, 256 k-points) to 26 min (72 atoms, 4×4×4 k-mesh) on 16 vCPUs, summing to 30 min.", "r²SCAN+U search for the lowest filling of the orbitals, 2 runs (18 atoms, 18 k-points, spin-polarised, light settings): 13 s to 2.4 min each on 4 vCPUs (AMD EPYC).", "r²SCAN+U relaxation, 3 runs (spin-polarised): from 16 s (18 atoms, 100 k-points, 6 steps) to 12 min (72 atoms, 36 k-points, 5 steps) on 16 vCPUs, summing to 12 min.", "r²SCAN+U single point with band energies, 4 runs (spin-polarised): from 10 s (18 atoms, 192 k-points, bands at 10 k-points) to 22 min (72 atoms, 4×4×4 k-mesh, bands at 68 k-points) on 16 vCPUs, summing to 40 min.", "r²SCAN+U single point with band energies (18 atoms, 64 k-points, bands at 10 k-points, spin-polarised): 21 s on 4 vCPUs (AMD EPYC).", "r²SCAN+U+SOC single point with band energies (18 atoms, 64 k-points, bands at 10 k-points): 53 s on 16 vCPUs (AMD EPYC).", "The learned potential PET-OMat, first guess at the structure, which DFT may not use (18 atoms): 8 s on 4 vCPUs (AMD EPYC).", "r²SCAN+U single point, 12 runs: from 8 s (18 atoms, 75 k-points, light settings) to 64 s (18 atoms, 192 k-points, spin-polarised) on 4 vCPUs (Intel Xeon), summing to 6.0 min.", "r²SCAN+U single point, 8 runs (36 atoms, 32 k-points, spin-polarised, light settings): 11 to 22 s each on 16 vCPUs (Intel Xeon), summing to 2.0 min.", "r²SCAN+U relaxation, 2 runs (18 atoms, 75 k-points, spin-polarised): 8 s (6 steps) and 15 s (5 steps) on 16 vCPUs (Intel Xeon).", "r²SCAN+U single point with band energies, 3 runs (18 atoms, 192 k-points, spin-polarised): from 14 s (bands at 7 k-points) to 36 s (bands at 59 k-points) on 16 vCPUs (Intel Xeon), summing to 68 s.", "The learned potential PET-OMat, relaxations of the shaken end members, with the choice of their supercell (72 atoms): 34 s on 4 vCPUs (AMD EPYC).", "icet and the learned potential PET-OMat, search for a special quasirandom structure, and its relaxation to start DFT from, 2 runs (72 atoms): 32 to 40 s each on 4 vCPUs (AMD EPYC).", "HSE06 single point with band energies (72 atoms, 8 k-points, bands at 2 k-points, spin-polarised): 12 min on 32 vCPUs (Intel Xeon).", "Together these used 31 vCPU-hours.", "Of these, the runs added for a random alloy's supercell (methods run: r²SCAN+U, a learned potential, HSE06) used 30 vCPU-hours.", "A calculation may also rest on runs that weren't added for it.", "Its runs, timed or not, include those on its pure end members."]}}